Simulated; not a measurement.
{"formula": "MgIn2O4", "space_group": "Imma", "property": "spin–orbit splittings at the band edges", "method": {"name": "r²SCAN with spin–orbit coupling", "program": "dft", "known_error": "In our tests on 11 semiconductors with no atom heavier than tellurium, r²SCAN's split-off energies were typically 5% under the measured ones (in Carrier and Wei, arXiv:cond-mat/0403409), while its gaps are usually too narrow, and its spin splittings have had only one test against measurement (Sakano et al., arXiv:1205.3005)."}, "notes": ["The bands, and so the gap, were made self-consistent with spin–orbit coupling, with no atom moved.", "The crystal has an inversion, which with time reversal keeps every level twofold, so no band's spins are split.", "The remaining notes are on the crystal's structure and ground state.", "The gap of an oxide of Zn, Cd, In or tetravalent Sn in r²SCAN is often half the real one."], "values": {"r²SCAN_gap_without_the_coupling_eV": 2.01, "r²SCAN_gap_with_the_coupling_eV": 2.02, "valence_top_at": "Γ", "conduction_bottom_at": "Γ", "valence_spin_splitting_meV": 0, "valence_spin_splitting_coefficient_α_eV_Å": 0, "conduction_spin_splitting_meV": 0, "conduction_spin_splitting_coefficient_α_eV_Å": 0}, "structure": {"cell": {"a": 6.241, "b": 6.357, "c": 8.847}, "sites": [["Mg", "4c", 0.25, 0.25, 0.25], ["In", "4a", 0, 0, 0], ["In", "4e", 0, 0.25, 0.6308], ["O", "8h", 0, 0.0241, 0.2428], ["O", "8i", 0.2358, 0.25, 0.0119]], "relaxed_in": "r²SCAN", "starting_structure": "a calculated one from the Materials Project"}, "ground_state": {"method": "r²SCAN", "program": "dft", "energy_above_hull_meV_per_atom": 33, "magnetic_order": "none"}, "notes_on_the_results": {"notes": ["Without the coupling, neither edge is a threefold level that lies clear of the other bands, so no split-off energy is given."]}, "run_times": {"this_property": ["r²SCAN+SOC single point with band energies (14 atoms, 4×4×4 k-mesh, with a search for the band edges over many further k-points): 9 s on 16 vCPUs (AMD EPYC)."]}}